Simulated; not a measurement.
{"formula": "C12H8N2O4Pd", "space_group": "P2_1/c", "property": "relaxed structure and formation energy", "method": {"name": "r²SCAN+rVV10", "program": "dft", "known_error": "On molecular and organic crystals with hydrogen in our tests, none with a Hubbard U, it put 14 formation energies 0.1 eV per atom below their measured enthalpies, and made volumes 5% too small, on average. Its competing phases and elements may have used any of our builds. Put on one zero, their energies agreed within 0.13 meV per atom in nine of ten, but about one magnetic run in fifty ended in another state."}, "notes": ["The hull is built from a list of measured and predicted phases of these elements, in the same method. Most of those were relaxed by a learned potential and then loosely by DFT, which in a few left the potential's cell as it was.", "In our tests the cohesive energies of 22 transition metals missed by 0.4 eV per atom on average, and a compound carries its elements' errors in proportion.", "The formation energy leaves out zero-point energy, which matters with so much hydrogen.", "The cohesive energy is relative to free atoms, and not to free molecules.", "An organic compound can lie far above the hull and still keep, since its bonds change only over high barriers.", "The groups are judged by their atoms' distances, and leave out bonds to metals.", "A label such as H1 counts that element's sites, in the structure's order.", "The formation energy is relative to N₂ molecules, H₂ molecules, fcc Pd (ferromagnetic in r²SCAN+rVV10, unlike the real metal; the moments lower that metal by about 10 meV per Pd atom), graphite and O₂ molecules.", "Our list of phases has no other structure of this formula, so none was compared.", "In a crystal of molecules, the gap in r²SCAN+rVV10 was typically 35 to 45% narrower than by G₀W₀ in our tests."], "values": {"formation_energy_eV_per_atom": -0.277, "energy_above_hull_meV_per_atom": 230, "cohesive_energy_eV_per_atom": 5.34, "band_gap_eV": 2.26, "gap_is_direct": true, "least_direct_gap_eV": 2.26, "density_g_per_cm3": 2.24, "volume_Å3_per_atom": 9.65, "magnetic_order": "none", "covalent_groups_of_non_metals_per_formula_unit": {"C6H4NO2": 2}, "dimensions_of_bonding": 0, "is_polar": false, "nearest_neighbours_Å": {"H–C": 1.08, "C–O": 1.23, "N–C": 1.33, "N–Pd": 1.99}, "neighbours": {"N": "2 C at 1.33 and 1.35 Å (120° apart) and 1 Pd at 1.99 Å", "H1, H2, H3 and H4": "1 C at 1.08 Å", "Pd": "2 N at 1.99 Å and 2 O at 2.01 Å [PdN₂O₂ square, angles 82 to 98°]", "C1": "2 O at 1.23 and 1.30 Å (124° apart) and 1 C at 1.50 Å", "C2": "1 N at 1.35 Å and 2 C at 1.38 and 1.50 Å", "C3, C5 and C6": "1 H at 1.08 Å and 2 C at 1.38 to 1.39 Å (C–C–C 119°)", "C4": "1 H at 1.08 Å, 1 N at 1.33 Å and 1 C at 1.39 Å (N–C–C 121°)", "O1": "1 C at 1.23 Å", "O2": "1 C at 1.30 Å and 1 Pd at 2.01 Å (C–O–Pd 115°)"}, "shortest_distances_of_other_pairs_Å": {"Pd–Pd": 3.58}, "lowest_mixture_of_other_formulas": [{"formula": "C", "share_of_atoms": 0.389}, {"formula": "NH4HCO3", "space_group": "Pccn", "share_of_atoms": 0.37, "formation_energy_eV_per_atom": -0.965, "structure_is_from": "the Materials Project"}, {"formula": "NH4CH2O2N", "space_group": "Ibam", "share_of_atoms": 0.204, "formation_energy_eV_per_atom": -0.731, "structure_is_from": "the Materials Project"}, {"formula": "Pd", "share_of_atoms": 0.037}], "energy_above_that_mixture_meV_per_atom": 230}, "structure": {"cell": {"a": 3.576, "b": 12.708, "c": 11.463, "beta": 90.31}, "sites": [["N", "4e", 0.1923, 0.0399, 0.1574], ["H", "4e", 0.2742, 0.2302, 0.7972], ["H", "4e", 0.3256, 0.6083, 0.7166], ["H", "4e", 0.4067, 0.0437, 0.5966], ["H", "4e", 0.4259, 0.6514, 0.0541], ["Pd", "2a", 0, 0, 0], ["C", "4e", 0.0093, 0.2088, 0.0818], ["C", "4e", 0.1761, 0.1442, 0.1783], ["C", "4e", 0.3024, 0.1861, 0.2824], ["C", "4e", 0.3309, 0.5254, 0.7379], ["C", "4e", 0.4597, 0.1195, 0.3656], ["C", "4e", 0.4725, 0.0122, 0.3428], ["O", "4e", 0.0262, 0.6957, 0.9081], ["O", "4e", 0.096, 0.6557, 0.5099]], "relaxed_in": "r²SCAN+rVV10", "before_relaxation": {"source": "a measured one from the Crystallography Open Database", "space_group": "P2_1/c", "cell": {"a": 3.708, "b": 12.82, "c": 11.527, "beta": 91.01}, "sites": [["N", "4e", 0.2005, 0.0388, 0.1561], ["H", "4e", 0.2891, 0.2452, 0.7961], ["H", "4e", 0.3454, 0.5989, 0.7207], ["H", "4e", 0.4094, 0.0356, 0.6055], ["H", "4e", 0.4358, 0.6442, 0.0672], ["Pd", "2a", 0, 0, 0], ["C", "4e", 0.0127, 0.2066, 0.0819], ["C", "4e", 0.1826, 0.1419, 0.1781], ["C", "4e", 0.3096, 0.1823, 0.2808], ["C", "4e", 0.3422, 0.526, 0.7358], ["C", "4e", 0.4678, 0.1169, 0.3623], ["C", "4e", 0.4839, 0.0109, 0.3396], ["O", "4e", 0.0214, 0.6998, 0.907], ["O", "4e", 0.0929, 0.6537, 0.5098]]}}, "measured": ["Measured at 200 K: a = 3.708 Å, b = 12.820 Å, c = 11.527 Å and β = 91.01° (Inorganic Chemistry, 2002; COD 4318555). The relaxed volume is 4.9% smaller. In the measured cell, the relaxed fractional coordinates put every atom but H within 0.06 Å of its measured place, and every H within 0.21 Å. A measured place of H is often rough, above all where it was found with X-rays, which hardly see H and put it too near the atom that it is bonded to."], "notes_on_the_results": {"notes": ["DFT reaches this structure both by itself and after a learned potential has taken the relaxation's first steps. No distortion of lower symmetry was looked for, except any that an order of spins or orbitals brings, so the crystal may be unstable against one.", "The strongest bonds, judged by their lengths, form separate PdC₁₂O₄N₂H₈ groups, and the shortest contact between those is H–H at 2.12 Å. Between atoms other than H it is C–O at 3.11 Å.", "No moments survive from a start with parallel spins.", "The band gap is direct, at the zone-boundary point k = (0.5, 0, 0). Here k is in the reciprocal axes of the conventional cell."]}, "run_times": {"relaxation_and_ground_state": ["The learned potential PET-MAD, first guess at the structure, which DFT may not use (54 atoms): 34 s on 4 vCPUs (AMD EPYC).", "r²SCAN+rVV10 single point, 2 runs (54 atoms, spin-polarised): 15 s (16 k-points) and 20 s (20 k-points) on 16 vCPUs (Intel Xeon).", "r²SCAN+rVV10 relaxation, 4 runs (54 atoms): from 15 s (90 k-points, 2 steps) to 32 s (12 k-points, 9 steps) on 16 vCPUs, summing to 95 s.", "r²SCAN+rVV10 single point with band energies, 2 runs (54 atoms, 16 k-points): 10 s (bands at 5 k-points) and 20 s (bands at 76 k-points) on 16 vCPUs.", "Together these used 45 vCPU-minutes."]}}